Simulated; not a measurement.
{"formula": "LaMgAg4", "space_group": "F-43m", "property": "plasma frequency and Fermi velocity", "method": {"name": "r²SCAN", "program": "The DFT code and BoltzTraP2 26.3.1", "known_error": "In our tests on 28 metals, its plasma frequencies missed the measured ones by 13% in the median and were mostly too high, most of all in the magnets Fe and FeSn, at 1.7 and 2.6 times the measured."}, "notes": ["BoltzTraP2 interpolated the bands from 897 irreducible k-points. The sums over the Fermi surface are at 300 K, without spin–orbit coupling. The plasma frequency is Drude's, unscreened. All electrons are taken to have one mean free path λ, which isn't calculated. Correlations that make electrons heavier are left out."], "values": {"plasma_frequency_eV": 4.07, "rms_fermi_velocity_1e5_m_per_s": 5.34, "resistivity_times_mean_free_path_1e-16_ohm_m2": 16.1}, "structure": {"cell": {"a": 7.989}, "sites": [["La", "4a", 0, 0, 0], ["Mg", "4c", 0.25, 0.25, 0.25], ["Ag", "16e", 0.6239, 0.6239, 0.6239]], "relaxed_in": "r²SCAN", "starting_structure": "a calculated one from the Alexandria database"}, "ground_state": {"method": "r²SCAN", "program": "dft", "energy_above_hull_meV_per_atom": 41, "magnetic_order": "none"}, "notes_on_the_results": {"notes": ["On their own k-mesh, these sums have 0.47 states per eV and atom at the Fermi level."]}, "run_times": {"this_property": ["r²SCAN single point with band energies, 3 runs (6 atoms, 7×7×7 k-mesh): from 9 s (bands at 29 k-points) to 20 s (bands at 145 k-points) on 4 vCPUs (AMD EPYC), summing to 43 s.", "r²SCAN single point with band energies, 6 runs (6 atoms, 7×7×7 k-mesh): from 8 s (bands at 320 k-points) to 17 s (bands at 897 k-points) on 16 vCPUs (AMD EPYC), summing to 71 s.", "BoltzTraP2, band interpolation and Boltzmann transport, 5 runs (6 atoms, 5 bands): from 6 s (29 irreducible k-points) to 18 s (897 irreducible k-points) on 4 vCPUs (AMD EPYC), summing to 44 s.", "Together these used 25 vCPU-minutes."]}}